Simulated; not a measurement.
{"formula": "NbVGaC", "space_group": "P-6m2", "property": "plasma frequency and Fermi velocity", "method": {"name": "r²SCAN", "program": "The DFT code and BoltzTraP2 26.3.1", "known_error": "In our tests on 28 metals, its plasma frequencies missed the measured ones by 13% in the median and were mostly too high, most of all in the magnets Fe and FeSn, at 1.7 and 2.6 times the measured."}, "notes": ["BoltzTraP2 interpolated the bands from 433 irreducible k-points. The sums over the Fermi surface are at 300 K, without spin–orbit coupling, averaged over magnetic domains. The plasma frequency is Drude's, unscreened. All electrons are taken to have one mean free path λ, which isn't calculated. Correlations that make electrons heavier are left out.", "These are the figures of the magnetic order that is given, and can change much with that order."], "caution": "The crystal's structure or ground state is in some doubt; see the notes after the results.", "values": {"plasma_frequency_eV": 3.25, "rms_fermi_velocity_1e5_m_per_s": 3.41, "resistivity_times_mean_free_path_1e-16_ohm_m2": 18.5, "lowest_plasma_frequency_eV": 1.67, "highest_plasma_frequency_eV": 3.8, "resistivity_times_mean_free_path_along_best_axis_1e-16_ohm_m2": 14.0, "resistivity_times_mean_free_path_along_worst_axis_1e-16_ohm_m2": 50.0}, "structure": {"cell": {"a": 3.039, "c": 13.177}, "sites": [["Nb", "2g", 0, 0, 0.3317], ["V", "2h", "1/3", "2/3", 0.1561], ["Ga", "1a", 0, 0, 0], ["Ga", "1d", "1/3", "2/3", 0.5], ["C", "2i", "2/3", "1/3", 0.2335]], "relaxed_in": "r²SCAN", "starting_structure": "a calculated one from the Open Quantum Materials Database"}, "ground_state": {"method": "r²SCAN", "program": "dft", "energy_above_hull_meV_per_atom": 31, "magnetic_order": "antiferromagnetic", "kind_of_order_is_decided_in_this_method": false}, "notes_on_the_results": {"notes": ["The plasma frequency is 3.80 eV in the ab plane and 1.67 along c, with a root mean square of 3.25. On their own k-mesh, these sums have 0.46 states per eV and atom at the Fermi level.", "The resistivity times λ is 14.0 × 10⁻¹⁶ Ω m² in the ab plane and 50.0 along c, with a harmonic mean of 18.5.", "The remaining notes are on the crystal's structure and ground state.", "The magnetic order is undecided, since the lowest states are too close to rank with confidence. Only some starts reach its moments, and DFT often gives such a metal moments that the real one lacks, so this one's may not be real."]}, "run_times": {"this_property": ["r²SCAN single point with band energies, 5 runs (16 atoms, 512 k-points, spin-polarised): from 46 s (bands at 80 k-points) to 3.2 min (bands at 433 k-points) on 16 vCPUs, summing to 10 min.", "BoltzTraP2, band interpolation and Boltzmann transport, 3 runs (16 atoms, 16 bands): from 4 s (80 irreducible k-points) to 6 s (433 irreducible k-points) on 4 vCPUs (AMD EPYC), summing to 14 s.", "Together these used 2.8 vCPU-hours."]}}